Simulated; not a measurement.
{"formula": "Mg2ZrAl", "space_group": "P4/mmm", "property": "optical response and colour of a metal", "method": {"name": "r²SCAN", "program": "dft", "known_error": "In our tests on 21 metals, its reflectance near 633 nm missed the measured one by 4 percentage points in the median, but by 19 to 28 in copper, TiN and AuAl₂, and in an earlier test by 38 in VN."}, "notes": ["The spectrum is that of independent particles, without local fields or spin–orbit coupling. The free electrons' damping isn't calculated, but taken as 0.1 eV. The transitions between bands are smeared by 0.1 eV, and their lifetimes, which would smooth peaks and dips, are left out.", "A reflectance is a flat surface's at normal incidence, and the colour is that of its mirror reflection in daylight. They and ε are means over polarisations. The film is free-standing and has that mean ε, and the sunlight is AM1.5G. The sphere is far smaller than the wavelength, and a value for a range is a mean over photon energy.", "The lowest plasmon is taken as the first energy at which ε₁ rises through zero with an ε₂ under 2, or under 5 if that zero is sharp. The strongest peak of energy loss can lie far higher. Over 8 eV ε₁ often grazes zero, so the plasmon can be many eV wide, and another zero could have counted. Its energy hasn't been tested against measurement."], "values": {"unscreened_plasma_energy_of_free_electrons_eV": 4.33, "least_unscreened_plasma_energy_over_polarisations_eV": 3.61, "polarisation_of_plasmon_and_onset": "across c", "lowest_plasmon_eV": 13.9, "interband_onset_eV": null, "reflectance_percent": {"450 nm": 48, "550 nm": 50, "633 nm": 54, "650 nm": 53}, "permittivity_at_633_nm": {"ε1": 3.4, "ε2": 17}, "interband_ε2": {"0.5 eV": 29, "0.75 eV": 23, "1 eV": 20, "1.25 eV": 21, "1.5 eV": 21, "2 eV": 18, "3 eV": 13, "5 eV": 9.3}, "colour_CIELAB": {"L*": 77, "a*": 3, "b*": 4, "C*": 5}, "sunlight_absorbed_by_an_opaque_piece_percent": 46, "daylight_through_a_10_nm_film_percent": 26, "width_of_hyperbolic_range_eV": 0.0, "absorption_of_a_small_sphere_in_water_um2_per_um3": {"400 to 700 nm": 17, "700 to 1350 nm": 5.5}, "mean_interband_ε2_from_800_to_2500_nm": 22}, "structure": {"cell": {"a": 4.2, "c": 4.523}, "sites": [["Mg", "2e", 0, 0.5, 0.5], ["Zr", "1a", 0, 0, 0], ["Al", "1c", 0.5, 0.5, 0]], "relaxed_in": "r²SCAN", "starting_structure": "a calculated one from the Alexandria database"}, "ground_state": {"method": "r²SCAN", "program": "dft", "energy_above_hull_meV_per_atom": 53, "magnetic_order": "none"}, "notes_on_the_results": {"notes": ["The free electrons' plasma energy is 4.33 eV (4.6 across c and 3.6 along c). The plasmon is given for light polarised across c, where the crystal conducts best. That polarisation's ε₁ first rises through zero at 2.39 eV, but with an ε₂ of 11 that is too damped to count as a plasmon. The lowest zero that is sharp, or has little loss, is the plasmon at 13.90 eV.", "Up to 8 eV, the mean ε₂ of the transitions between bands has a local peak of 15 at 3.9 eV. For light polarised across c, the ε₂ of the transitions between bands is already over 1 at 0.3 eV, the lowest energy that is looked at, so no onset is given. A clear window, in which it stays under 1 just above the plasmon, is looked for only where the plasmon lies under 5 eV.", "At 633 nm, by axis, ε is −4.2 + 16i across c and 18 + 20i along c. Depending on the polarisation, it reflects 56% across c and 50% along c, a contrast of 6 points.", "The absorption of a small sphere of it in water has no strong, clear peak between 0.5 and 5 eV, but rises to 56 μm² per μm³ by 5 eV. The sphere's plasmon needs ε₁ near −3.5 and a small ε₂.", "From 0.84 eV to 2.38 eV, ε₁ is negative for one polarisation and positive for another, and that is the widest of several such stretches. But to count as hyperbolic it has to be larger in size than ε₂ in both, and no such range is 0.05 eV wide. Within that stretch it comes nearest at 1.72 eV, where ε is −6.5 + 19i across c and 16 + 15i along c."]}, "run_times": {"this_property": ["r²SCAN single point with independent-particle optics (4 atoms, 700 k-points, 175-point k-mesh for the optics, 48 bands, k·p interpolation between the k-points): 22 s on 4 vCPUs (AMD EPYC)."]}}